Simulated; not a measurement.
{"formula": "MgMnAs", "space_group": "P4/nmm", "property": "magnetocrystalline anisotropy and orbital moments", "method": {"name": "r²SCAN with spin–orbit coupling, in the projected form, by second variation, summed by tetrahedra", "program": "dft", "known_error": "On 20 ferromagnetic metals in our tests, given their measured structures and orders, it had the measured easy direction for 16 and the anisotropy constant within a factor of two for 10, but another order can reverse its sign. r²SCAN has no unique form for spins that can tilt. On 60 random magnets with small cells, in the DFT code but with smearing, older PAW data and coarser k-meshes, the spin–orbit part in its multicollinear form, which we trust less, differed from the projected form's by a median of 21%, and had the other sign for 6. In the projected form, second variation came within 10% of self-consistent runs for 56 of the 58 of those that had both."}, "notes": ["In the calculated order, spins are opposed in half of the Mn–Mn pairs at 2.82 Å and in half at 3.99 Å. The real crystal's pattern can be another.", "The anisotropy is for 0 K, and includes the dipolar energy. We haven't tested the orbital moments against measurements.", "The remaining notes are on the crystal's structure and ground state.", "r²SCAN can give a metal moments that are too large, or that the real one lacks, and can choose the wrong order.", "r²SCAN's large moments on Mn made several metals' volumes over 5% too large in our tests."], "caution": "The crystal's structure or ground state is in some doubt; see the notes after the results.", "values": {"anisotropy_constant_MJ_per_m3": 0.015, "anisotropy_energy_meV_per_magnetic_atom": 0.005, "easy_axis": "[0 0.89 1]", "hard_axis": "[0 3 −1]", "direction_is_clear_of_the_k_point_error": false, "orbital_moments_μB": {"spins along [0 0.89 1]": {"Mn": 0.02}, "spins along a": {"Mn": 0.019}}}, "structure": {"origin_choice": 2, "cell": {"a": 3.988, "c": 6.525}, "sites": [["Mg", "2c", 0.25, 0.25, 0.3318], ["Mn", "2a", 0.75, 0.25, 0], ["As", "2c", 0.25, 0.25, 0.7429]], "relaxed_in": "r²SCAN", "starting_structure": "a calculated one from the Alexandria database"}, "ground_state": {"method": "r²SCAN", "program": "dft", "energy_above_hull_meV_per_atom": 72, "magnetic_order": "antiferromagnetic"}, "notes_on_the_results": {"notes": ["Spin–orbit coupling is added to the collinear state by second variation. In r²SCAN the spin moments within atomic spheres are Mn ±3.53 μB.", "The easiest direction comes out as [0 0.89 1]. Spins along a cost 0.0050 meV per magnetic atom more, and along [0 3 −1], the hardest, 0.0389. The barrier between the first two is K = 0.0154 MJ/m³, to within about 0.0114 from the k-points and how they are summed. K is too near its error, so which direction is easier isn't settled. The order has less symmetry than the crystal, and this is for the domain whose spins are reversed by the shortest step along b and kept by that along a.", "In meV per magnetic atom, the energy along a less that along [0 0.89 1] is made of +0.0393 from spin–orbit coupling in second variation with smearing, +0.0003 from removing the smearing and −0.0346 from the dipolar fields between the atoms (without a sample's shape). Half the change in each element's spin–orbit energy is Mg −0.0002, Mn +0.0485, As −0.0086. That splits what two elements cause together equally between them, and would add up to the first part if second order were exact.", "Orbital moments are means over a site's atoms, projected on orthogonalised (Löwdin) atomic orbitals, in second variation, and positive where parallel to the atom's spin.", "The dipolar part is summed over the spin density of the run without spin–orbit coupling. It leaves out each atom's field on itself, taking an atom to be all the points that lie nearest to it. With touching spheres as the atoms, it would be −0.0317 meV per magnetic atom, in place of −0.0346.", "In its projected form, r²SCAN sees the spin density only along the direction that is being tested, so a tilt of the spins away from that direction has no exchange field.", "The finest k-mesh has 2,000 points. The directions' energies are summed on it by tetrahedra, which have no smearing but converge more slowly with the k-mesh. The density, the spin and orbital moments and the elements' shares have a Gaussian smearing of 0.1 eV. The PAW data and the cutoff, of 528 eV, are the defaults of the DFT code.", "The remaining notes are on the crystal's structure and ground state.", "In its magnetic order, a distortion strains the crystal by up to 2.6% and shifts atoms by up to 0.07 Å, which is averaged out in the structure that is given."]}, "run_times": {"this_property": ["r²SCAN single point (12 atoms, 250 k-points, spin-polarised): 23 s on 8 vCPUs (Intel Xeon).", "NumPy and SciPy, dipolar sum over the spin density: 3 s on 8 vCPUs (Intel Xeon).", "r²SCAN single point with force-theorem magnetic anisotropy, continued from the converged state (12 atoms, 250 k-points, 2,000-point k-mesh for the non-self-consistent bands, spin-polarised): 5.0 min on 8 vCPUs (Intel Xeon).", "Together these used 43 vCPU-minutes."]}}